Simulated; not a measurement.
{"formula": "Bi2MgTe4", "space_group": "R-3m", "property": "Seebeck coefficient against doping and temperature", "of": {"carriers": "holes"}, "method": {"name": "Boltzmann equation at a constant relaxation time, on r²SCAN's bands with spin–orbit coupling and without rVV10", "program": "The DFT code and BoltzTraP2 26.3.1", "known_error": "In our tests on six undoped semimetals at 300 K, it had the wrong sign in four, and missed the measured coefficients by 9 to 177 μV/K. In later tests with the DFT code on ScAs and WSi₂, whose bands overlap by over 1 eV, it had the right signs, and missed their small coefficients by up to 7 μV/K. In our tests on 18 doped crystals with gaps under 1 eV in r²SCAN, it missed 76 measured coefficients by 24 μV/K in the median, and nine in ten by under 100. Our checks add no k-points between the lines that a note describes, so a value can occasionally be off by several times what they show, above all where many bands cross near an edge, as in a supercell."}, "notes": ["The undoped values hang on the gap, and the coefficient above all on the assumption that electrons and holes have the same relaxation time.", "Each mass is that of one parabolic band with as many holes and the same conductivity or Seebeck coefficient. Those are of the holes alone, and count the undoped crystal's own among them.", "The values without an axis are for grains of all orientations side by side.", "While one sign of carrier conducts, the coefficient depends on how the relaxation time changes with energy, and not on its length. The second set of values has scattering in proportion to the density of states, which in doped crystals missed measurements by more, nearly always falling short, and sometimes had the wrong sign.", "Doping only moves the Fermi level in the static crystal's bands, which is crude at 10²¹ per cm³. Phonon drag and polarons are left out, and whether the crystal can be so doped or so heated isn't calculated.", "The remaining notes are on the crystal's structure and ground state.", "The ground state's two gaps alone don't show whether spin–orbit coupling has inverted the bands.", "Without spin–orbit coupling, the gap in r²SCAN+rVV10 of a compound of Pb, Bi or Po can be far wider than the real one, as it is in PbTe and Bi₂Te₃.", "With spin–orbit coupling a gap in r²SCAN+rVV10 is usually too narrow, unless the bands are inverted, so it needn't be nearer the real one than the gap without."], "caution": "Some of these results are doubtful; see the notes after them.", "values": {"net_doping_per_cm3": [1e+18, 1e+19, 1e+20, 1e+21], "seebeck_coefficient_microvolt_per_K": {"300 K": [192, 154, 84, 55], "600 K": [-57, 137, 144, 104], "900 K": [-58, 1, 186, 139]}, "seebeck_coefficient_with_scattering_by_density_of_states_microvolt_per_K": {"300 K": [50, 17, 3, 8], "600 K": [-88, -44, 4, 3], "900 K": [-67, -68, -22, 8]}, "seebeck_coefficient_by_axis_microvolt_per_K": {"a": {"300 K": [189, 156, 85, 45], "600 K": [-63, 133, 143, 89], "900 K": [-66, -9, 177, 123]}, "c": {"300 K": [227, 141, 62, 123], "600 K": [32, 181, 159, 181], "900 K": [null, 136, 273, null]}}, "conductivity_over_relaxation_time_1e18_per_ohm_m_s": {"300 K": [0.13, 0.76, 3.9, 17], "600 K": [0.61, 0.68, 3.4, 19], "900 K": [1.5, 1.5, 3.1, 20]}, "conductivity_over_relaxation_time_by_axis_1e18_per_ohm_m_s": {"a": {"300 K": [0.18, 1.0, 5.5, 22], "600 K": [0.85, 0.95, 4.7, 24], "900 K": [2.2, 2.0, 4.2, 25]}, "c": {"300 K": [0.037, 0.23, 0.83, 6.2], "600 K": [0.12, 0.16, 0.8, 9.0], "900 K": [0.29, 0.31, 0.89, null]}}, "undoped_seebeck_coefficient_microvolt_per_K": {"300 K": -100, "600 K": -82, "900 K": -64}, "undoped_seebeck_coefficient_with_scattering_by_density_of_states_microvolt_per_K": {"300 K": -121, "600 K": -89, "900 K": -67}, "undoped_seebeck_coefficient_by_axis_microvolt_per_K": {"a": {"300 K": -107, "600 K": -87, "900 K": -72}, "c": {"300 K": -10, "600 K": 4, "900 K": 56}}, "undoped_conductivity_over_relaxation_time_1e18_per_ohm_m_s": {"300 K": 0.099, "600 K": 0.63, "900 K": 1.6}, "undoped_conductivity_over_relaxation_time_by_axis_1e18_per_ohm_m_s": {"a": {"300 K": 0.14, "600 K": 0.89, "900 K": 2.2}, "c": {"300 K": 0.021, "600 K": 0.12, "900 K": 0.29}}, "undoped_carriers_of_each_sign_per_cm3": {"300 K": 2.7e+17, "600 K": 3.5e+18, "900 K": 1.4e+19}, "fermi_level_below_the_valence_band_top_eV": {"300 K": [-0.01, 0.06, 0.16, 0.42], "600 K": [-0.06, -0.01, 0.13, 0.4], "900 K": [-0.08, -0.06, 0.09, 0.37]}, "conductivity_mass_in_electron_masses": {"300 K": [0.26, 0.37, 0.72, 1.7], "600 K": [0.56, 0.59, 0.83, 1.5], "900 K": [0.83, 0.84, 0.98, 1.4]}, "seebeck_mass_in_electron_masses": {"300 K": [0.2, 0.3, 0.63, 1.8], "600 K": [0.44, 0.47, 0.64, 1.9], "900 K": [0.67, 0.69, 0.81, 1.8]}, "highest_power_factor_over_relaxation_time_1e10_W_per_m_K2_s": {"300 K": 5.0, "600 K": 21, "900 K": 39}, "doping_at_that_power_factor_per_cm3": {"300 K": 1e+21, "600 K": 1e+21, "900 K": 1e+21}, "seebeck_coefficient_at_that_power_factor_microvolt_per_K": {"300 K": 55, "600 K": 104, "900 K": 139}, "with_a_coefficient_of_at_least_100_microvolt_per_K": {"highest_power_factor_over_relaxation_time_1e10_W_per_m_K2_s": {"300 K": 2.7}, "doping_at_that_power_factor_per_cm3": {"300 K": 6e+19}, "seebeck_coefficient_at_that_power_factor_microvolt_per_K": {"300 K": 101}}, "gap_of_these_bands_eV": 0.08}, "structure": {"cell": {"a": 4.347, "c": 41.814}, "sites": [["Bi", "6c", 0, 0, 0.4224], ["Mg", "3a", 0, 0, 0], ["Te", "6c", 0, 0, 0.1301], ["Te", "6c", 0, 0, 0.2947]], "relaxed_in": "r²SCAN+rVV10", "starting_structure": "a calculated one, made by putting other elements into a structure from the Materials Project or the Crystallography Open Database and relaxing it with the learned potential PET-OMat"}, "ground_state": {"method": "r²SCAN+rVV10", "program": "dft", "energy_above_hull_meV_per_atom": 9, "magnetic_order": "none"}, "notes_on_the_results": {"notes": ["The undoped crystal's own electrons and holes change the coefficient by 10 μV/K or more up to 10¹⁸ per cm³ at 300 K, up to 10¹⁹ at 600 K and up to 10²⁰ at 900 K, and the second set's often at heavier doping and lower temperature too. Those values, of which some even have their sign reversed, hang on the gap, and on giving electrons and holes the same relaxation time. r²SCAN usually makes a gap too narrow. HSE06 gives these bands a gap of 0.16 eV.", "The bands have a gap of 0.08 eV, against a gap of 1.05 eV without spin–orbit coupling. A narrow gap or an overlap can change much with the method, and these results with it.", "The sums count the calculated bands' states within 1.2 eV of the band edges, with BoltzTraP2's limit on the Fermi function's argument (fd._FD_XMAX) set to 60. For the second set, our script finds the mean squared velocity at each energy in bins of 0.005 meV, on up to eight randomly shifted k-meshes.", "BoltzTraP2 interpolated the bands from 527 k-points that symmetry leaves distinct, and misses further points near the edges by about 1 meV. The crystal's lattice planes lie up to 13.9 Å apart, so each k-point near a band edge was put on a line of 16 across the zone, at right angles to those planes. As a check, the sums were repeated with lines of half as many, and with a Fourier series that is smoother from one line to the next, and on a coarser mesh of the interpolated bands, each time with other random shifts. That changes the given tables of Seebeck coefficients and conductivities by 5% or less, with a coefficient's size taken as at least 86 μV/K and at most 500. Any that it changes by over 5%, or doesn't give, is null, as is an axis's coefficient wherever its conductivity is. So is any mass or power factor that rests on one, or itself changes by over 10%, or whose best doping isn't settled.", "The highest power factor is sought among the dopings of 10¹⁷ to 10²¹ per cm³ that give the coefficient the carriers' own sign, and leave the Fermi level within 0.5 eV of the gap. At 300, 600 and 900 K it is still rising at one of those limits. At 300 K its coefficient is under 100 μV/K in size, so the carriers' own conduction of heat would leave a poor thermoelectric."]}, "run_times": {"this_property": ["r²SCAN single point, 2 runs (7 atoms): 5 s (196 k-points) and 7 s (49 k-points) on 4 vCPUs (AMD EPYC).", "r²SCAN single point with band energies, 3 runs (7 atoms, 49 k-points): from 6 s (bands at 24 k-points) to 28 s (bands at 45 k-points) on 4 vCPUs, summing to 43 s.", "r²SCAN+SOC single point with band energies, 4 runs (7 atoms, 49 k-points): from 8 s (bands at 20 k-points) to 15 s (bands at 32 k-points) on 16 vCPUs (Intel Xeon), summing to 42 s.", "r²SCAN+SOC single point with band energies, 2 runs (7 atoms, 49 k-points): 2.2 min (bands at 224 k-points) and 2.9 min (bands at 225 k-points) on 4 vCPUs (Intel Xeon).", "BoltzTraP2, band interpolation and Boltzmann transport, 4 runs (7 atoms, 7 bands): from 16 s (271 irreducible k-points) to 34 s (527 irreducible k-points) on 4 vCPUs (AMD EPYC), summing to 87 s.", "Together these used 41 vCPU-minutes."]}}